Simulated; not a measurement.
{"formula": "Ge2IrTe2Se2", "space_group": "C2/m", "property": "relaxed structure and formation energy", "method": {"name": "r²SCAN+rVV10", "program": "our DFT code", "known_error": "On layered crystals in our tests, it missed measured formation enthalpies by 0.08 eV per atom and volumes by 1.9% on average. Its competing phases and elements may have used any of our builds. Put on one zero, their energies agreed within 0.13 meV per atom in nine of ten, but about one magnetic run in fifty ended in another state."}, "notes": ["A learned potential took the relaxation's first steps, and DFT finished it. No distortion of lower symmetry was looked for, except any that an order of spins or orbitals brings, so the crystal may be unstable against one.", "The values with spin–orbit coupling rest on a further run, with no atom moved. All the others leave it out.", "The hull is built from a list of measured and predicted phases of these elements, in the same method. Most of those were relaxed by a learned potential and then loosely by DFT, which in a few left the potential's cell as it was.", "In our tests the cohesive energies of 22 transition metals missed by 0.4 eV per atom on average, and a compound carries its elements' errors in proportion.", "The states at the Fermi level are averaged over about 0.1 eV.", "Our list of phases has no other structure of this formula, so none was compared."], "structure": {"cell": {"a": 11.405, "b": 3.82, "c": 8.649, "beta": 116.01}, "sites": [["Ge", "4i", 0.2342, 0, 0.1939], ["Ir", "2a", 0, 0, 0], ["Te", "4i", 0.4676, 0, 0.1879], ["Se", "4i", 0.1863, 0, 0.6056]], "relaxed_in": "r²SCAN+rVV10", "before_relaxation": {"source": "a calculated one from the Alexandria database", "space_group": "C2/m", "cell": {"a": 11.438, "b": 3.864, "c": 8.926, "beta": 113.16}, "sites": [["Ge", "4i", 0.2273, 0, 0.1873], ["Ir", "2a", 0, 0, 0], ["Te", "4i", 0.4639, 0, 0.1823], ["Se", "4i", 0.1983, 0, 0.6188]]}}, "values": {"formation_energy_eV_per_atom": -0.237, "energy_above_hull_meV_per_atom": 99, "cohesive_energy_eV_per_atom": 3.97, "band_gap_eV": 0.0, "states_at_fermi_level_per_eV_per_atom": 0.34, "unenhanced_sommerfeld_coefficient_mJ_per_K2_per_mol_of_atoms": 0.8, "density_g_per_cm3": 7.36, "volume_Å3_per_atom": 24.19, "magnetic_order": "none", "formation_energy_with_spin_orbit_eV_per_atom": -0.235, "band_gap_with_spin_orbit_eV": 0.0, "states_at_fermi_level_with_spin_orbit_per_eV_per_atom": 0.33, "dimensions_of_bonding": 2, "is_polar": false, "nearest_neighbours_Å": {"Ge–Ir": 2.45, "Ge–Se": 2.47, "Ir–Te": 2.64}, "neighbours": {"Ge": "1 Ir at 2.45 Å, 2 Se at 2.47 Å and 1 Te at 2.69 Å [GeSe₂Te, with angles of 87 and 101°]", "Ir": "2 Ge at 2.45 Å and 4 Te at 2.64 Å", "Te": "2 Ir at 2.64 Å and 1 Ge at 2.69 Å", "Se": "2 Ge at 2.47 Å (101° apart)"}, "shortest_distances_of_other_pairs_Å": {"Ge–Ge": 3.82, "Ir–Ir": 3.82}, "lowest_mixture_of_other_formulas": [{"formula": "Ge3Ir2Se3", "space_group": "R-3", "share_of_atoms": 0.381, "formation_energy_eV_per_atom": -0.517, "structure_is_from": "the Materials Project"}, {"formula": "GeSe2", "space_group": "I-42d", "share_of_atoms": 0.214, "formation_energy_eV_per_atom": -0.301, "structure_is_from": "the Materials Project"}, {"formula": "Te", "share_of_atoms": 0.214}, {"formula": "Ge3Ir2Te3", "space_group": "R-3", "share_of_atoms": 0.191, "formation_energy_eV_per_atom": -0.393, "structure_is_from": "Alexandria"}], "energy_above_that_mixture_meV_per_atom": 99}, "repeats": [{"of": "relaxation and ground state", "report": ["VASP relaxed Ge₂IrTe₂Se₂ again in r²SCAN+rVV10, from our DFT code's structure but with its own starting spins, with VASP's own PAW files and energies of the elements. Our DFT code's values are in brackets.", "It has space group C2/m, with a = 11.417 Å (11.405 Å), b = 3.823 Å (3.820 Å), c = 8.647 Å (8.649 Å), β = 116.13° (116.01°), and no atom shifted by more than 0.010 Å within the cell.", "Formation energy: −0.238 eV per atom (−0.237).", "Volume: 24.20 Å³ per atom (24.19).", "Gap: 0.00 eV (0.00)."], "run_times": {"this_calculation": ["The learned potential PET-OMat, finite-difference Hessian to precondition DFT's relaxation, 2 runs (7 atoms): 9 to 10 s each on 4 vCPUs (AMD EPYC)."]}}], "notes_on_the_results": {"notes": ["Through its 1 Te and 2 Se, Ge shares corners with 2 Ge (Ge–Se–Ge 101°) and 2 Ir. Through its 4 Te, Ir shares edges with 2 Ir, and corners with 4 Ge.", "The strongest bonds, judged by their lengths, form layers, and the shortest contact between those is Se–Se at 3.38 Å.", "The formation energy is relative to diamond Ge, fcc Ir, trigonal Te and trigonal Se.", "No lower state came from starting with parallel spins."]}, "run_times": {"relaxation_and_ground_state": ["The learned potential PET-MAD, first guess at the structure, which DFT may not use (7 atoms): 12 s on 4 vCPUs (AMD EPYC).", "Our DFT code, r²SCAN+rVV10 single point, 2 runs (7 atoms): 12 s (54 k-points, spin-polarised) and 12 s (216 k-points, light settings) on 4 vCPUs.", "Our DFT code, r²SCAN+rVV10 single point, 2 runs (7 atoms, 216 k-points, spin-polarised, light settings): 7 to 8 s each on 16 vCPUs.", "Our DFT code, r²SCAN+rVV10 relaxation, 3 runs (7 atoms): from 17 s (240 k-points, 9 steps) to 24 s (525 k-points, 6 steps) on 16 vCPUs (AMD EPYC), summing to 62 s.", "Our DFT code, r²SCAN+rVV10 single point with band energies (7 atoms, 288 k-points, bands at 314 k-points): 14 s on 16 vCPUs (Intel Xeon).", "Our DFT code, r²SCAN+rVV10 single point with density of states (7 atoms, 108 k-points, 864-point k-mesh for the density of states): 13 s on 16 vCPUs (AMD EPYC).", "Our DFT code, r²SCAN+rVV10+SOC single point with density of states (7 atoms, 108 k-points, 864-point k-mesh for the density of states): 30 s on 16 vCPUs (AMD EPYC).", "Together these used 38 vCPU-minutes."]}}